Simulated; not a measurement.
{"material": "amorphous SiO₂/largely crystalline HfO₂ with an oxide layer of 75% Ti and 25% V", "family": "dipole layers between amorphous silica and largely crystalline hafnia", "design": {"dopant": "V", "codopant": "Ti", "share": 75}, "added_cations_1e14_per_cm2": {"Ti": 5.44, "V": 1.81}, "method": "Learned potentials made this structure. NEP89 quenched the two films, and PET-MAD relaxed them, and then, with every mass set to 25 u, melted the middle of the stack at 5000 K, held it at 3200 K for 4.5 ps, cooled it to 1400 K in 9 ps and then to 100 K, and relaxed it. r²SCAN at 500 eV (PAW, Γ point, dipole correction) then relaxed it for up to 12 steps, towards 0.12 eV/Å. Atoms tagged 0 stayed where the potentials put them, and those tagged 2 moved as one body. The undoped stacks' and crystalline oxides' values were calculated beforehand in the DFT code, with the same PAW files. A threshold shift is the vacuum step of a blank, which is the same stack with a layer of HfO₂, less this stack's.", "check_against_measurements": "This method missed its check: for six elements, differences between mean shifts were 0.32 V off, where 0.25 was allowed and predicting no change gives 0.44. That supports a large change's direction, and not its size. The other quantities are unchecked. Measured with Ti alone, in other stacks: about +0.25 V for 1 nm of its oxide (Maeng et al., Applied Physics Letters 96, 082905, 2010). No measured shift was compared for V.", "limits": "There is no silicon channel, gate metal or fixed charge, and the layer was put at the interface by hand. The potentials have no explicit long-range electrostatics. PET-MAD's energies favour large dipoles more than r²SCAN's do, so it probably exaggerates differences between layers. The slab's free faces can set its gap. The melt's height is fixed by an assumed volume for each oxide, which the added thickness mostly repeats.", "note": "This is one small glass. Its step scatters from glass to glass by 0.6 to 1.2 V, depending on the layer, so only the mean of many is a prediction. A state's shares are as the DFT code divides it among the atoms, and another division would give other shares.", "zero_of_the_shifts": "The blank only adds HfO₂ to HfO₂, which should shift nothing, yet its vacuum step lies 0.26 ± 0.05 V from that of the stack with no layer, for an unknown cause. So the zero of these shifts is unsure by about that much, and those from the blank were mostly more negative than the measured ones. This layer's mean shift is negative from the blank and positive from the stack with no layer, so the calculation doesn't show which way it moves a threshold.", "threshold_shift_of_all_cells_V": {"mean": -0.18, "standard_error": 0.066, "cells": 126, "mean_from_the_stack_with_no_layer": 0.095}, "r2SCAN": {"vacuum_step_hafnia_less_silica_eV": -2.426, "slab_gap_eV": 1.814, "highest_filled_state_shares": {"Si": 0.0, "O": 0.94, "Hf": 0.04, "Ti": 0.02, "V": 0.0}, "lowest_empty_state_shares": {"Si": 0.0, "O": 0.24, "Hf": 0.02, "Ti": 0.04, "V": 0.7}, "threshold_shift_V": 0.732, "largest_force_left_eV_per_angstrom": 0.068, "dopants": {"Ti": {"effective_coordination_number": 4.1, "oxygen_bond_angstrom": 1.854, "share_of_its_oxygens_on_Si": 0.5, "share_of_its_oxygens_on_Hf": 0.38}, "V": {"effective_coordination_number": 3.96, "oxygen_bond_angstrom": 1.747, "share_of_its_oxygens_on_Si": 0.22, "share_of_its_oxygens_on_Hf": 0.44}}, "Si_O_Si_bridges": 40, "oxygens_on_one_Si": 17, "O_O_bonds": 0}, "structure_from_the_learned_potentials": {"cell_angstrom": [10.5, 10.5, 29.0], "elements": "Si O O O O O Si O O O O O Si Si O Si O O O Si O O O Si O Si Si Si O O Si Si O Si Si Si O O O Si Si O Si O O Si O O O O O Si O Si O O O O Si O Si O Si O O O O O O O O O O O O O O O Hf Hf O O O O O Hf Hf Hf Hf O O O O O O O Hf O Hf Hf O Hf O Hf Hf O O O O O Hf O O O O O O Hf O O O Hf O O Hf Hf O Hf O O Hf O Hf Hf O Hf O O O O O O Hf Hf Ti Ti O O O Ti O V O Ti Ti O O O O O V O O O O O O O Ti", "tags": "1101111100111111100001001000011101100010000010000010101010100010111001111112221212212121112122112122222122211121121221121211111222122122111222111111111111111111111111111", "positions_angstrom": [[9.582, 2.424, 11.483], [2.443, 6.886, 10.584], [5.498, 1.942, 7.729], [5.91, 7.784, 11.907], [2.898, 0.479, 12.167], [4.798, 6.857, 9.695], [3.393, 6.094, 9.549], [9.6, 10.293, 17.85], [8.62, 5.064, 6.629], [3.021, 6.167, 7.936], [1.293, 8.904, 16.837], [9.174, 3.953, 11.113], [5.316, 8.193, 10.462], [6.812, 1.327, 12.616], [5.046, 4.748, 12.513], [0.934, 7.433, 10.609], [7.913, 6.154, 11.612], [2.45, 4.68, 5.726], [6.457, 4.384, 7.958], [3.416, 8.642, 6.19], [3.221, 0.674, 7.369], [8.387, 5.72, 9.129], [1.993, 8.897, 6.986], [6.089, 3.212, 6.907], [0.804, 8.568, 11.749], [8.752, 9.887, 7.251], [2.376, 6.126, 6.421], [6.188, 8.374, 7.741], [5.011, 3.895, 5.903], [3.831, 1.407, 9.81], [3.535, 4.509, 11.991], [4.13, 0.429, 11.097], [9.232, 0.253, 5.952], [8.972, 5.479, 10.62], [2.206, 2.266, 18.646], [0.744, 7.982, 7.513], [3.233, 3.182, 7.722], [9.786, 8.64, 7.424], [0.813, 7.931, 9.101], [7.53, 5.58, 7.745], [8.826, 3.444, 6.53], [0.48, 1.343, 7.569], [0.002, 1.269, 6.01], [3.533, 9.895, 5.16], [3.484, 4.674, 10.351], [3.462, 3.5, 6.122], [7.404, 2.807, 6.059], [4.726, 8.61, 7.124], [8.807, 0.345, 8.571], [3.287, 2.171, 5.216], [4.646, 3.803, 15.241], [3.953, 1.818, 8.271], [0.212, 2.231, 12.638], [2.821, 0.724, 5.763], [10.213, 2.205, 16.297], [9.991, 2.781, 5.603], [5.595, 0.872, 11.645], [9.069, 2.975, 8.072], [7.205, 7.138, 12.645], [6.768, 6.92, 7.323], [9.789, 1.638, 8.63], [0.836, 6.633, 6.583], [3.683, 2.605, 15.78], [7.237, 9.408, 7.077], [4.22, 9.367, 10.645], [10.277, 1.828, 10.136], [6.356, 2.683, 13.361], [3.229, 7.18, 5.509], [1.272, 0.677, 5.249], [10.394, 6.218, 10.815], [8.111, 8.329, 13.198], [6.363, 8.7, 9.329], [1.894, 0.815, 17.799], [6.404, 5.251, 20.028], [6.117, 2.112, 20.502], [10.057, 5.451, 23.791], [2.0, 5.456, 23.83], [7.568, 3.708, 22.022], [2.78, 9.236, 18.306], [0.852, 0.201, 23.411], [9.027, 8.965, 20.156], [10.094, 3.7, 21.834], [2.001, 8.95, 23.83], [7.091, 5.816, 16.811], [4.801, 5.462, 23.772], [10.203, 0.222, 19.718], [3.432, 8.955, 22.296], [10.096, 3.512, 19.703], [2.775, 5.325, 17.864], [3.943, 8.935, 20.127], [4.803, 1.962, 23.774], [1.142, 9.136, 19.676], [10.094, 7.202, 21.834], [4.843, 7.207, 21.813], [9.008, 1.894, 20.183], [7.805, 4.113, 14.97], [8.685, 5.458, 22.318], [2.381, 2.366, 14.854], [8.684, 1.958, 22.318], [0.852, 7.203, 23.412], [7.57, 7.21, 22.022], [6.093, 0.21, 23.406], [4.802, 8.96, 23.77], [0.481, 0.341, 16.193], [0.853, 3.702, 23.413], [2.314, 0.202, 22.012], [4.842, 3.706, 21.817], [1.074, 6.502, 18.385], [0.811, 7.571, 14.474], [4.727, 5.048, 18.12], [6.094, 3.709, 23.405], [9.657, 5.319, 16.074], [6.895, 10.407, 18.933], [7.242, 5.46, 23.835], [6.924, 9.59, 16.343], [2.316, 3.706, 22.015], [10.057, 8.958, 23.79], [7.901, 9.044, 18.013], [3.079, 3.052, 17.278], [2.003, 1.952, 23.83], [4.62, 1.278, 15.735], [6.094, 7.21, 23.402], [3.562, 5.404, 20.201], [9.324, 5.512, 20.14], [4.848, 6.95, 19.617], [7.792, 5.768, 18.726], [1.372, 0.058, 14.314], [3.433, 1.955, 22.298], [7.244, 1.962, 23.84], [7.566, 0.212, 22.024], [5.134, 3.642, 19.681], [7.241, 8.961, 23.836], [3.432, 5.457, 22.298], [5.239, 0.54, 19.75], [2.313, 7.205, 22.011], [8.684, 8.961, 22.316], [6.66, 7.553, 18.84], [0.938, 1.849, 19.757], [3.464, 2.11, 19.809], [4.841, 0.208, 21.817], [10.061, 1.952, 23.786], [10.092, 0.198, 21.831], [10.467, 7.445, 19.776], [0.304, 7.098, 16.404], [5.91, 0.882, 16.933], [1.935, 1.78, 13.142], [8.703, 3.894, 18.2], [7.036, 0.22, 13.76], [9.471, 10.131, 15.113], [5.946, 4.256, 14.044], [7.476, 1.829, 16.449], [8.108, 5.93, 15.495], [6.933, 6.174, 13.981], [7.938, 9.446, 14.671], [8.674, 3.11, 16.391], [8.74, 7.592, 15.627], [5.508, 2.141, 18.159], [3.533, 7.355, 18.108], [2.638, 5.533, 12.972], [4.436, 10.278, 17.946], [2.886, 6.574, 14.364], [9.219, 7.33, 18.151], [2.063, 5.951, 16.028], [3.106, 8.202, 13.654], [1.46, 3.856, 18.75], [2.909, 3.064, 12.301], [8.206, 1.62, 11.824], [4.375, 6.352, 14.838], [1.464, 8.918, 13.431]]}, "structure_after_r2SCAN": {"cell_angstrom": [10.5, 10.5, 29.0], "elements": "Si O O O O O Si O O O O O Si Si O Si O O O Si O O O Si O Si Si Si O O Si Si O Si Si Si O O O Si Si O Si O O Si O O O O O Si O Si O O O O Si O Si O Si O O O O O O O O O O O O O O O Hf Hf O O O O O Hf Hf Hf Hf O O O O O O O Hf O Hf Hf O Hf O Hf Hf O O O O O Hf O O O O O O Hf O O O Hf O O Hf Hf O Hf O O Hf O Hf Hf O Hf O O O O O O Hf Hf Ti Ti O O O Ti O V O Ti Ti O O O O O V O O O O O O O Ti", "tags": "1101111100111111100001001000011101100010000010000010101010100010111001111112221212212121112122112122222122211121121221121211111222122122111222111111111111111111111111111", "positions_angstrom": [[9.569, 2.48, 11.457], [2.408, 6.856, 10.589], [5.498, 1.942, 7.729], [5.856, 7.899, 11.876], [2.845, 0.442, 12.129], [4.763, 6.882, 9.697], [3.372, 6.1, 9.536], [9.627, 10.479, 17.65], [8.62, 5.064, 6.629], [3.021, 6.167, 7.936], [1.294, 9.077, 16.673], [9.148, 4.005, 11.116], [5.265, 8.238, 10.419], [6.78, 1.385, 12.54], [5.107, 4.882, 12.394], [0.918, 7.448, 10.598], [7.823, 6.2, 11.528], [2.45, 4.68, 5.726], [6.457, 4.384, 7.958], [3.416, 8.642, 6.19], [3.221, 0.674, 7.369], [8.421, 5.739, 9.101], [1.993, 8.897, 6.986], [6.089, 3.212, 6.907], [0.811, 8.675, 11.643], [8.752, 9.887, 7.251], [2.376, 6.126, 6.421], [6.188, 8.374, 7.741], [5.011, 3.895, 5.903], [3.788, 1.455, 9.814], [3.596, 4.524, 11.931], [4.092, 0.448, 11.056], [9.232, 0.253, 5.952], [8.948, 5.527, 10.608], [2.219, 2.46, 18.478], [0.744, 7.982, 7.513], [3.233, 3.182, 7.722], [9.786, 8.64, 7.424], [0.81, 7.893, 9.086], [7.53, 5.58, 7.745], [8.826, 3.444, 6.53], [0.48, 1.343, 7.569], [0.002, 1.269, 6.01], [3.533, 9.895, 5.16], [3.489, 4.667, 10.3], [3.462, 3.5, 6.122], [7.404, 2.807, 6.059], [4.726, 8.61, 7.124], [8.807, 0.345, 8.571], [3.287, 2.171, 5.216], [4.673, 4.003, 15.097], [3.953, 1.818, 8.271], [0.224, 2.339, 12.61], [2.821, 0.724, 5.763], [10.246, 2.378, 16.137], [9.991, 2.781, 5.603], [5.56, 0.885, 11.597], [9.069, 2.975, 8.072], [7.189, 7.266, 12.523], [6.768, 6.92, 7.323], [9.789, 1.638, 8.63], [0.836, 6.633, 6.583], [3.717, 2.795, 15.628], [7.237, 9.408, 7.077], [4.159, 9.407, 10.547], [10.275, 1.856, 10.137], [6.328, 2.758, 13.256], [3.229, 7.18, 5.509], [1.272, 0.677, 5.249], [10.342, 6.288, 10.89], [8.144, 8.462, 12.985], [6.355, 8.714, 9.324], [1.861, 1.003, 17.668], [6.431, 5.418, 19.805], [6.14, 2.29, 20.28], [10.069, 5.638, 23.546], [2.012, 5.643, 23.585], [7.58, 3.895, 21.777], [2.817, 9.39, 18.098], [0.864, 0.388, 23.166], [9.066, 9.158, 19.916], [10.106, 3.887, 21.589], [2.013, 9.137, 23.585], [7.162, 6.0, 16.594], [4.813, 5.649, 23.527], [10.303, 0.414, 19.488], [3.444, 9.142, 22.051], [10.108, 3.691, 19.476], [2.804, 5.496, 17.654], [3.965, 9.127, 19.89], [4.815, 2.149, 23.529], [1.184, 9.302, 19.481], [10.106, 7.389, 21.589], [4.855, 7.394, 21.569], [9.045, 2.068, 19.93], [7.873, 4.268, 14.742], [8.697, 5.645, 22.073], [2.365, 2.566, 14.771], [8.696, 2.145, 22.073], [0.864, 7.39, 23.168], [7.582, 7.397, 21.778], [6.105, 0.397, 23.161], [4.814, 9.146, 23.525], [0.49, 0.495, 16.019], [0.865, 3.889, 23.168], [2.326, 0.389, 21.767], [4.854, 3.892, 21.572], [1.115, 6.672, 18.186], [1.077, 7.797, 14.322], [4.776, 5.276, 17.906], [6.106, 3.896, 23.16], [9.732, 5.461, 15.84], [6.915, 10.57, 18.755], [7.254, 5.647, 23.59], [6.999, 9.722, 16.182], [2.328, 3.892, 21.77], [10.069, 9.145, 23.545], [7.948, 9.223, 17.863], [3.154, 3.215, 17.142], [2.015, 2.138, 23.585], [4.644, 1.463, 15.511], [6.106, 7.397, 23.158], [3.567, 5.583, 19.957], [9.345, 5.698, 19.914], [4.888, 7.102, 19.363], [7.825, 5.945, 18.509], [1.475, 0.217, 14.219], [3.445, 2.142, 22.053], [7.256, 2.148, 23.595], [7.578, 0.398, 21.779], [5.169, 3.809, 19.444], [7.253, 9.148, 23.591], [3.444, 5.644, 22.053], [5.258, 0.719, 19.511], [2.325, 7.392, 21.766], [8.696, 9.148, 22.072], [6.699, 7.72, 18.641], [0.986, 2.07, 19.633], [3.491, 2.299, 19.616], [4.853, 0.395, 21.572], [10.073, 2.139, 23.542], [10.104, 0.385, 21.586], [10.494, 7.624, 19.547], [0.379, 7.246, 16.182], [5.948, 1.033, 16.687], [1.943, 1.872, 13.096], [8.715, 4.078, 17.975], [6.976, 0.304, 13.709], [9.503, 10.316, 14.891], [6.006, 4.366, 13.903], [7.501, 2.007, 16.249], [8.182, 6.084, 15.28], [6.921, 6.359, 13.89], [7.993, 9.544, 14.5], [8.718, 3.284, 16.191], [8.862, 7.728, 15.363], [5.535, 2.29, 17.933], [3.559, 7.527, 17.875], [2.679, 5.521, 12.911], [4.45, 10.454, 17.701], [2.887, 6.728, 14.168], [9.256, 7.501, 17.922], [2.056, 6.05, 15.831], [3.234, 8.264, 13.243], [1.456, 4.026, 18.515], [3.073, 3.036, 12.251], [8.202, 1.657, 11.792], [4.338, 6.612, 14.789], [1.698, 9.149, 13.165]]}, "run_times": ["melt and quench of 2 cells with the learned potential PET-MAD, 64 runs (169 atoms): 1,965 to 6,290 s each on 4 vCPUs (AMD EPYC, Intel Xeon).", "r²SCAN relaxation, 128 runs (169 atoms): 113 to 1,026 s each on 16 vCPUs (AMD EPYC, Intel Xeon).", "HSE06 single point, 4 runs (169 atoms): 698 to 1,092 s each on 16 vCPUs (AMD EPYC, Intel Xeon)."]}